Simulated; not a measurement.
{"formula": "Ce8Sb2S15", "space_group": "I4_1cd", "property": "a calculation that gave no result", "of": "relaxed structure and ground state", "method": {"name": "PBE", "program": "VASP 6.6.1", "in_general": "The crystal is relaxed with density functional theory in VASP, a plane-wave PAW code, using PBE, a GGA functional, with spin. DFT starts from a learned potential's guess (PET-MAD or PET-OMat) where that lies near the starting structure, and from the starting structure too where the guess goes far. A few collinear magnetic orders are tried wherever a moment survives, and the relaxation keeps the starting symmetry unless such an order lowers it. All this is at 0 K, for perfectly ordered crystals, without zero-point energy, spin–orbit coupling, a Hubbard U or long-range dispersion forces. VASP gives the energies, forces and stresses, and our own optimiser moves the atoms and the cell, with the stress corrected for the finite cutoff."}, "notes": ["Its times may leave out other runs that it had begun."], "structure": {"relaxed_in": null, "starting_structure": "a measured one from the Crystallography Open Database", "before_relaxation": {"space_group": "I4_1cd", "cell": {"a": 15.787, "c": 19.799}, "sites": [["Ce", "16b", 0.0189, 0.1498, 0], ["Ce", "16b", 0.0196, 0.3455, 0.8804], ["Ce", "16b", 0.1383, 0.2067, 0.248], ["Ce", "16b", 0.1424, 0.3506, 0.0671], ["Sb", "16b", 0.1028, 0.2844, 0.6651], ["S", "8a", 0, 0, 0.0689], ["S", "16b", 0.0235, 0.1714, 0.3612], ["S", "16b", 0.0267, 0.3267, 0.5164], ["S", "16b", 0.0367, 0.3487, 0.1914], ["S", "16b", 0.038, 0.1475, 0.6945], ["S", "16b", 0.1569, 0.1666, 0.1011], ["S", "16b", 0.1589, 0.2464, 0.9411], ["S", "16b", 0.1606, 0.3267, 0.7778]]}}, "notes_on_the_results": {"notes": ["It was stopped before it finished."]}, "run_times": {"this_calculation": ["The learned potential PET-MAD, first guess at the structure, which DFT may not use (100 atoms): 19 s on 4 vCPUs (AMD EPYC).", "VASP, PBE single point, unfinished (100 atoms, 4 k-points, spin-polarised, light settings): 10 h on 32 vCPUs (AMD EPYC).", "Together these used 320 vCPU-hours."]}}